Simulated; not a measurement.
{"formula": "MgZnSeS", "space_group": "P3m1", "property": "orbital make-up of the electronic states", "method": {"name": "r²SCAN, with Löwdin's projections of the states", "program": "our DFT code", "known_error": "In our tests on 61 crystals, our DFT code and VASP agreed within 0.05 eV on a centre and 1 point on a share nine times in ten, but another choice of orbitals often changes a share by 10 to 60% of itself, and typically moves a centre by 0.1 eV, or by 0.3 for an early metal's d and 0.7 for a metal's p."}, "notes": ["Our DFT code projects the states on free atoms' orbitals, made orthogonal by Löwdin's method, and our own script averages over energy, so counts and shares are approximate.", "A shell's centre is the mean energy of the middle 80% of its filled states, over all its element's atoms, and its marks are the means around their 10% and 90% points. Its count includes its share of the bonds, so a formally empty shell has one too.", "In our tests against measurement (in arXiv:1505.05245 and arXiv:2007.11150), r²SCAN put the d states of Zn and Cd 1.6 to 3.2 eV too high.", "Energies are from the valence-band top, and states are counted down to −17 eV. A shell may have gaps between its marks, so its centre is a mean and needn't be a level. Weight in a distant band can pull a mark far out, and the centre too.", "The shares of the highest filled and the lowest empty state are means over any states that are degenerate with them. Those within 0.3 eV can differ, since a flatter band nearby can outweigh that state.", "These states are calculated without spin–orbit coupling, which would split Se 4p.", "The remaining notes are on the crystal's structure and ground state.", "The gap in r²SCAN is typically 20 to 30% too narrow, by our tests."], "caution": "Some of these results are doubtful; see the notes after them.", "values": {"filled_shells": {"Zn 3d": {"electrons_per_atom": 10.0, "centre_eV": -6.05, "lower_mark_eV": -6.2, "upper_mark_eV": -5.6}, "Se 4p": {"electrons_per_atom": 5.3, "centre_eV": -2.02, "lower_mark_eV": -4.7, "upper_mark_eV": -0.6}, "S 3p": {"electrons_per_atom": 5.4, "centre_eV": -2.35, "lower_mark_eV": -4.0, "upper_mark_eV": -1.1}}, "shares_within_0.3_eV_of_the_valence_band_top_percent": {"Se 4p": 84, "S 3p": 7, "Zn 3d": 6, "the rest": 3}, "shares_within_0.3_eV_of_the_conduction_band_bottom_percent": {"Se 4p": 6, "S 3p": 3, "the rest": 91}, "shares_of_the_highest_filled_state_percent": {"Se 4p": 86, "S 3p": 6, "Zn 3d": 6, "the rest": 2}, "shares_of_the_lowest_empty_state_percent": {"Se 4p": 3, "S 3p": 1, "the rest": 96}}, "structure": {"cell": {"a": 4.017, "c": 6.525}, "sites": [["Mg", "1a", 0, 0, 0], ["Zn", "1b", "1/3", "2/3", 0.4746], ["Se", "1a", 0, 0, 0.6025], ["S", "1b", "1/3", "2/3", 0.116]], "relaxed_in": "r²SCAN", "starting_structure": "a calculated one, made by putting other elements into a structure from the Materials Project or the Crystallography Open Database and relaxing it with the learned potential PET-OMat"}, "ground_state": {"method": "r²SCAN", "program": "our DFT code", "energy_above_hull_meV_per_atom": 24, "magnetic_order": "none"}, "notes_on_the_results": {"notes": ["The rest of the states lies in shells that aren't named, such as most elements' outer s, or in no orbital, as between the atoms. At the conduction-band bottom it is so large that the named shells are a poor description. Most metals' empty p shells aren't projected on, so their neighbours' counts and shares take in part of that weight."]}, "run_times": {"this_property": ["Our DFT code, r²SCAN single point with density of states (4 atoms, 196 k-points, 2,304-point k-mesh for the density of states): 21 s on 4 vCPUs (AMD EPYC)."]}}